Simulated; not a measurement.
{"formula": "Ba2Gd2Si4O13", "space_group": "C2/c", "property": "effective masses", "method": {"name": "r²SCAN without spin–orbit coupling or phonons, as the bare bands' conductivity masses, averaged over each edge's carriers at 300 K", "program": "The DFT code and BoltzTraP2 26.3.1"}, "notes": ["A carrier's mass is the harmonic mean over directions.", "The distance to the next band is the least at one k-point, among the states within 0.1 eV of the edge.", "Spin–orbit coupling on its heavy atoms can change the masses markedly.", "The moments are held in their order, which a real crystal may have lost at 300 K. Another order, even of nearly the same energy, can halve or double a heavy mass.", "Values are capped at 50 mₑ. A heavier mass is only rough, and the interpolation's noise can make it far too light.", "Coordinates of k are in the reciprocal axes of the conventional cell.", "The remaining notes are on the crystal's structure and ground state.", "The gap in r²SCAN is typically 20 to 30% too narrow, by our tests.", "r²SCAN can choose the wrong magnetic order, or give one to a crystal that really has none."], "caution": "Some of these results are doubtful; see the notes after them.", "values": {"electron_mass_mₑ": "over 50", "electron_masses_by_direction_mₑ": {"along b": "over 50", "along a": "over 50", "normal to the ab plane": "over 50"}, "electron_density_of_states_mass_mₑ": 32, "effective_density_of_conduction_states_at_300_K_per_cm3": 4.5e+21, "conduction_bottom_at": "zone-boundary point k = (0.5, 0.5, 0)", "distance_to_the_next_conduction_band_of_its_spin_eV": 0.0, "hole_mass_mₑ": 11, "hole_masses_by_direction_mₑ": {"along b": 6.3, "along a": 8.7, "normal to the ab plane": "over 50"}, "hole_density_of_states_mass_mₑ": 9.4, "effective_density_of_valence_states_at_300_K_per_cm3": 7.2e+20, "valence_top_at": "Γ", "distance_to_the_next_valence_band_of_its_spin_eV": 0.0}, "structure": {"cell": {"a": 12.919, "b": 5.228, "c": 17.552, "beta": 104.08}, "sites": [["Ba", "8f", 0.1627, 0.0036, 0.3331], ["Gd", "8f", 0.1144, 0.0108, 0.5845], ["Si", "8f", 0.0623, 0.4541, 0.1836], ["Si", "8f", 0.1186, 0.4667, 0.9566], ["O", "4e", 0, 0.3549, 0.25], ["O", "8f", 0.0188, 0.3566, 0.4004], ["O", "8f", 0.071, 0.178, 0.9622], ["O", "8f", 0.0813, 0.2445, 0.6892], ["O", "8f", 0.1572, 0.4006, 0.5411], ["O", "8f", 0.1647, 0.2727, 0.1932], ["O", "8f", 0.2063, 0.4579, 0.9043]], "relaxed_in": "r²SCAN", "starting_structure": "a measured one from the Crystallography Open Database"}, "ground_state": {"method": "r²SCAN", "program": "dft", "energy_above_hull_meV_per_atom": 0, "magnetic_order": "antiferromagnetic", "kind_of_order_is_decided_in_this_method": false}, "notes_on_the_results": {"notes": ["Electrons, whose edge lies at the zone-boundary point k = (0.5, 0.5, 0): 140 mₑ along b, 210 along a and over 36000 normal to the ab plane, with a harmonic mean of 250. Their density-of-states mass, with all bands and valleys, is 31.7 mₑ. At the edge's own wavevector, the next band of its spin lies 0.01 eV higher. Among the states within 0.1 eV of the edge, that vertical distance falls to zero.", "Holes, whose edge lies at Γ: 6.28 mₑ along b, 8.74 along a and 450 normal to the ab plane, with a harmonic mean of 10.9. Their density-of-states mass, with all bands and valleys, is 9.39 mₑ. At the edge's own wavevector, the next band of its spin lies 0.01 eV lower. Among the states within 0.1 eV of the edge, that vertical distance falls to zero.", "HSE06 puts the conduction bottom at Γ, so the electrons' masses may differ from these.", "The conduction bottom is probably gadolinium's empty 4f level, as it chiefly was in 161 of the 162 similar crystals with such heavy electrons whose edges we analysed. The electrons' masses then depend strongly on where that level falls, and in one repeat a second code's was nearly three times as heavy.", "The remaining notes are on the crystal's structure and ground state.", "The magnetic order is undecided, since the lowest states are too close to rank with confidence."], "on_the_method": {"known_error": "We have no test on magnets or on bands as narrow as its electrons' and holes', whose masses depend strongly on the functional, and whose real carriers often hop as small polarons."}}, "run_times": {"this_property": ["r²SCAN single point with band energies, 6 runs (42 atoms, 80 k-points, spin-polarised): from 1.9 min (bands at 39 k-points) to 5.3 min (bands at 160 k-points) on 16 vCPUs (AMD EPYC), summing to 26 min.", "BoltzTraP2, band interpolation and Boltzmann transport (42 atoms, 40 bands, 137 irreducible k-points): 9 s on 4 vCPUs (AMD EPYC).", "Together these used 7.0 vCPU-hours."]}}